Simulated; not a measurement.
{"formula": "Au2O3", "space_group": "Fdd2", "property": "Seebeck coefficient against doping and temperature", "of": {"carriers": "holes"}, "method": {"name": "Boltzmann equation at a constant relaxation time, on r²SCAN's bands with spin–orbit coupling", "program": "The DFT code and BoltzTraP2 26.3.1"}, "notes": ["BoltzTraP2 interpolated the bands from 232 k-points that symmetry leaves distinct, and misses further points near the edges by about 1 meV.", "Each mass is that of one parabolic band with as many holes and the same conductivity or Seebeck coefficient. Those are of the holes alone, and count the undoped crystal's own among them.", "The values without an axis are for grains of all orientations side by side.", "While one sign of carrier conducts, the coefficient depends on how the relaxation time changes with energy, and not on its length. The second set of values has scattering in proportion to the density of states, which in doped crystals missed measurements by more, nearly always falling short, and sometimes had the wrong sign.", "Doping only moves the Fermi level in the static crystal's bands, which is crude at 10²¹ per cm³. Phonon drag and polarons are left out, and whether the crystal can be so doped or so heated isn't calculated.", "The remaining notes are on the crystal's structure and ground state.", "In our tests on compounds of Rh, Ir, Pd, Pt or Au with oxygen or a halogen, the gap in r²SCAN was typically 30 to 50% narrower than HSE06's, which may itself be too wide."], "caution": "Some of these results are doubtful; see the notes after them.", "structure": {"cell": {"a": 10.539, "b": 12.871, "c": 3.907}, "sites": [["Au", "16b", 0.1168, 0.2045, 0], ["O", "8a", 0, 0, 0.0648], ["O", "16b", 0.0188, 0.3321, 0.1348]], "relaxed_in": "r²SCAN", "starting_structure": "a measured one from the Crystallography Open Database"}, "values": {"net_doping_per_cm3": [1e+18, 1e+19, 1e+20, 1e+21], "seebeck_coefficient_microvolt_per_K": {"300 K": [689, 491, 295, 121], "600 K": [775, 576, 379, 187], "900 K": [482, 615, 421, 225]}, "seebeck_coefficient_with_scattering_by_density_of_states_microvolt_per_K": {"300 K": [621, 423, 229, 62], "600 K": [712, 514, 316, 127], "900 K": [18, 551, 368, 174]}, "seebeck_coefficient_by_axis_microvolt_per_K": {"a": {"300 K": [680, 482, 286, 111], "600 K": [762, 564, 366, 174], "900 K": [449, 604, 411, 216]}, "b": {"300 K": [703, 505, 310, 136], "600 K": [789, 590, 393, 200], "900 K": [594, 624, 428, 231]}, "c": {"300 K": [683, 485, 290, 112], "600 K": [772, 573, 376, 186], "900 K": [354, 616, 425, 231]}}, "conductivity_over_relaxation_time_1e18_per_ohm_m_s": {"300 K": [0.0099, 0.099, 0.98, 8.5], "600 K": [0.0069, 0.069, 0.68, 6.1], "900 K": [0.0064, 0.049, 0.48, 4.4]}, "conductivity_over_relaxation_time_by_axis_1e18_per_ohm_m_s": {"a": {"300 K": [0.013, 0.13, 1.2, 10], "600 K": [0.008, 0.08, 0.78, 6.8], "900 K": [0.0071, 0.053, 0.53, 4.8]}, "b": {"300 K": [0.01, 0.1, 1.0, 9.8], "600 K": [0.0082, 0.082, 0.81, 7.5], "900 K": [0.0074, 0.061, 0.6, 5.7]}, "c": {"300 K": [0.0068, 0.068, 0.67, 5.6], "600 K": [0.0045, 0.045, 0.45, 3.9], "900 K": [0.0046, 0.032, 0.32, 2.9]}}, "undoped_seebeck_coefficient_microvolt_per_K": {"900 K": -471}, "undoped_seebeck_coefficient_with_scattering_by_density_of_states_microvolt_per_K": {"900 K": -656}, "undoped_seebeck_coefficient_by_axis_microvolt_per_K": {"a": {"900 K": -501}, "b": {"900 K": -311}, "c": {"900 K": -585}}, "undoped_conductivity_over_relaxation_time_1e18_per_ohm_m_s": {"900 K": 0.006}, "undoped_conductivity_over_relaxation_time_by_axis_1e18_per_ohm_m_s": {"a": {"900 K": 0.0071}, "b": {"900 K": 0.0054}, "c": {"900 K": 0.0056}}, "undoped_carriers_of_each_sign_per_cm3": {"900 K": 2.6e+17}, "fermi_level_below_the_valence_band_top_eV": {"300 K": [-0.14, -0.08, -0.02, 0.06], "600 K": [-0.35, -0.23, -0.11, 0.02], "900 K": [-0.58, -0.41, -0.23, -0.04]}, "conductivity_mass_in_electron_masses": {"300 K": [2.8, 2.8, 2.9, 3.3], "600 K": [4.1, 4.1, 4.1, 4.6], "900 K": [5.8, 5.8, 5.8, 6.3]}, "seebeck_mass_in_electron_masses": {"300 K": [4.5, 4.5, 4.6, 4.5], "600 K": [4.4, 4.4, 4.4, 4.3], "900 K": [4.1, 4.1, 4.1, 4.0]}, "highest_power_factor_over_relaxation_time_1e10_W_per_m_K2_s": {"300 K": 13, "600 K": 21, "900 K": 23}, "doping_at_that_power_factor_per_cm3": {"300 K": 6e+20, "600 K": 1e+21, "900 K": 1e+21}, "seebeck_coefficient_at_that_power_factor_microvolt_per_K": {"300 K": 157, "600 K": 187, "900 K": 225}, "gap_of_these_bands_eV": 1.27}, "ground_state": {"method": "r²SCAN", "program": "dft", "energy_above_hull_meV_per_atom": 0, "magnetic_order": "none"}, "notes_on_the_results": {"notes": ["The undoped crystal's own electrons and holes change the coefficient by 10 μV/K or more up to 10¹⁸ per cm³ at 900 K, and the second set's often at heavier doping and lower temperature too. Those values hang on the gap, and on giving electrons and holes the same relaxation time. r²SCAN usually makes a gap too narrow. HSE06 gives these bands a gap of 2.47 eV.", "The bands have a gap of 1.27 eV, against a gap of 1.30 eV without spin–orbit coupling.", "Within 0.3 eV of their top, the valence bands have maxima at a point near k = (0, 0.17, 0.39) (2 valleys, with one spin), at a point near k = (0, 0, 0.39) (2 valleys, with one spin, 0.01 eV lower), at a point near k = (0.19, 0, 0) (2 valleys, with one spin, 0.03 eV lower), at a point near k = (0.01, 0.01, 0.12) (2 valleys, with one spin, 0.17 eV lower) and further off at other points. Here k is in the reciprocal axes of the conventional cell. Valleys with a barrier of under 15 meV between them count as one. Where the coupling parts the spins, a valley that is named for a point may lie beside it.", "The undoped values hang on the gap, and the coefficient above all on the assumption that electrons and holes have the same relaxation time. At 300 and 600 K the gap is too wide for the sums to give them.", "The highest power factor is sought among the dopings of 10¹⁷ to 10²¹ per cm³ that give the coefficient the carriers' own sign, and leave the Fermi level within 0.5 eV of the gap. At 600 and 900 K it is still rising at one of those limits."], "on_the_method": {"known_error": "In our only tests with gaps over 1 eV in r²SCAN, on three oxides and TiCoSb, whose gaps reach 2.2 eV, it fell short of all 14 measured coefficients, typically by a third."}}, "run_times": {"this_property": ["r²SCAN+SOC single point with band energies, 2 runs (10 atoms, 81 k-points): 18 s (bands at 72 k-points) and 31 s (bands at 196 k-points) on 16 vCPUs (AMD EPYC).", "r²SCAN+SOC single point with band energies (10 atoms, 81 k-points, bands at 4 k-points): 24 s on 4 vCPUs (AMD EPYC).", "BoltzTraP2, band interpolation and Boltzmann transport (10 atoms, 18 bands, 232 irreducible k-points): 9 s on 4 vCPUs (AMD EPYC).", "BoltzTraP2, band interpolation and search for valleys (10 atoms, 18 bands, 232 irreducible k-points): 6 s on 4 vCPUs (AMD EPYC).", "Together these used 16 vCPU-minutes."]}}